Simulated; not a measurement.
{"formula": "ZrAsH", "space_group": "P-6m2", "property": "Bader charges", "method": {"name": "r²SCAN, with Bader's analysis of the density", "program": "our DFT code", "known_error": "In our tests on over 100 crystals, our DFT code's and VASP's mean charges of an element differed by 0.01 e in the median, and by about 0.3 e at most, in perchlorates, where our DFT code's match a calculation with all the electrons."}, "notes": ["A Bader charge is not an oxidation state: in a salt it's usually smaller, and in an alloy it also counts how the atoms share the space.", "Our own script averages the atoms' charges, and gives any maximum of the density on a bond between two like atoms of a non-metal or metalloid to those atoms.", "Electrons between the atoms, as in an electride, count as an atom's unless the density has a maximum there."], "caution": "The crystal's structure or ground state is in some doubt; see the notes after the results.", "structure": {"cell": {"a": 3.635, "c": 3.648}, "sites": [["Zr", "1a", 0, 0, 0], ["As", "1d", "1/3", "2/3", 0.5], ["H", "1e", "2/3", "1/3", 0]], "relaxed_in": "r²SCAN", "starting_structure": "a calculated one from the Alexandria database"}, "values": {"mean_charges_e": {"Zr": 1.82, "As": -1.27, "H": -0.55}, "mean_basin_volumes_Å3": {"Zr": 12.8, "As": 23.1, "H": 5.9}}, "ground_state": {"method": "r²SCAN", "program": "our DFT code", "energy_above_hull_meV_per_atom": 0, "magnetic_order": "none"}, "notes_on_the_results": {"notes": ["The remaining notes are on the crystal's structure and ground state.", "The ground state's bands, in r²SCAN, touch or overlap only slightly, and that functional can close a real gap."]}, "run_times": {"this_property": ["Our DFT code, r²SCAN single point with Bader charges (3 atoms, 18×18×18 k-mesh): 15 s on 4 vCPUs (Intel Xeon)."]}}